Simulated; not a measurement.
{"formula": "YNi4Sb2", "space_group": "P4_2/mnm", "property": "optical response and colour of a metal", "method": {"name": "r²SCAN", "program": "dft", "known_error": "In our tests on 21 metals, its reflectance near 633 nm missed the measured one by 4 percentage points in the median, but by 19 to 28 in copper, TiN and AuAl₂, and in an earlier test by 38 in VN."}, "notes": ["The spectrum is that of independent particles, without local fields or spin–orbit coupling. The free electrons' damping isn't calculated, but taken as 0.1 eV. The transitions between bands are smeared by 0.1 eV, and their lifetimes, which would smooth peaks and dips, are left out.", "A reflectance is a flat surface's at normal incidence, and the colour is that of its mirror reflection in daylight. They and ε are means over polarisations. The film is free-standing and has that mean ε, and the sunlight is AM1.5G. The sphere is far smaller than the wavelength, and a value for a range is a mean over photon energy.", "The lowest plasmon is taken as the first energy at which ε₁ rises through zero with an ε₂ under 2, or under 5 if that zero is sharp. The strongest peak of energy loss can lie far higher. Over 8 eV ε₁ often grazes zero, so the plasmon can be many eV wide, and another zero could have counted. Its energy hasn't been tested against measurement."], "values": {"unscreened_plasma_energy_of_free_electrons_eV": 2.94, "least_unscreened_plasma_energy_over_polarisations_eV": 2.53, "polarisation_of_plasmon_and_onset": "along c", "lowest_plasmon_eV": 16.48, "interband_onset_eV": null, "reflectance_percent": {"450 nm": 42, "550 nm": 49, "633 nm": 51, "650 nm": 52}, "permittivity_at_633_nm": {"ε1": -1.2, "ε2": 16}, "interband_ε2": {"0.5 eV": 76, "0.75 eV": 47, "1 eV": 28, "1.25 eV": 22, "1.5 eV": 18, "2 eV": 15, "3 eV": 9.8, "5 eV": 8.1}, "plasmonic_quality_−ε1/ε2_at_633_nm": 0.07, "colour_CIELAB": {"L*": 75, "a*": 0, "b*": 7, "C*": 7}, "sunlight_absorbed_by_an_opaque_piece_percent": 46, "daylight_through_a_10_nm_film_percent": 32, "width_of_hyperbolic_range_eV": 0.0, "absorption_of_a_small_sphere_in_water_um2_per_um3": {"400 to 700 nm": 20, "700 to 1350 nm": 6.7}, "mean_interband_ε2_from_800_to_2500_nm": 36}, "structure": {"cell": {"a": 7.494, "c": 4.01}, "sites": [["Y", "2a", 0, 0, 0], ["Ni", "8i", 0.1375, 0.592, 0], ["Sb", "4f", 0.2824, 0.2824, 0]], "relaxed_in": "r²SCAN", "starting_structure": "a calculated one from the Alexandria database"}, "ground_state": {"method": "r²SCAN", "program": "dft", "energy_above_hull_meV_per_atom": 87, "magnetic_order": "none"}, "notes_on_the_results": {"notes": ["The free electrons' plasma energy is 2.94 eV (2.5 across c and 3.6 along c). The plasmon is given for light polarised along c, where the crystal conducts best. That polarisation's ε₁ first rises through zero at 1.52 eV, but with an ε₂ of 16 that is too damped to count as a plasmon. The lowest zero that is sharp, or has little loss, is the plasmon at 16.48 eV.", "Up to 8 eV, the mean ε₂ of the transitions between bands has a local peak of 9.8 at 4.4 eV. For light polarised along c, the ε₂ of the transitions between bands is already over 1 at 0.3 eV, the lowest energy that is looked at, so no onset is given. A clear window, in which it stays under 1 just above the plasmon, is looked for only where the plasmon lies under 5 eV.", "At 633 nm, depending on the polarisation, it reflects 53% across c and 45% along c, a contrast of 8 points.", "The absorption of a small sphere of it in water has no strong, clear peak between 0.5 and 5 eV, but rises to 47 μm² per μm³ by 5 eV. The sphere's plasmon needs ε₁ near −3.5 and a small ε₂.", "From 6.53 eV to 7.47 eV, ε₁ is negative for one polarisation and positive for another, and that is the widest of several such stretches. But to count as hyperbolic it has to be larger in size than ε₂ in both, and no such range is 0.05 eV wide. Within that stretch it comes nearest at 7.12 eV, where ε is −1.5 + 6.3i across c and 1.4 + 6.5i along c."]}, "run_times": {"this_property": ["r²SCAN single point with independent-particle optics (14 atoms, 252 k-points, 63-point k-mesh for the optics, 234 bands, k·p interpolation between the k-points): 4.2 min on 4 vCPUs (Intel Xeon)."]}}